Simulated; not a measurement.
{"formula": "CaAl3.6Ga0.4O7", "space_group": "C2/c", "property": "random alloy", "of": {"alloy": "Ca(Al1-xGax)4O7", "x": 0.1}, "method": {"name": "r²SCAN on a special quasirandom cell of 120 atoms, at 0 K and without the entropy of mixing; the gap is HSE06's without spin–orbit coupling, self-consistent on one k-point, plus what a dense mesh adds in the end members, and with degenerate band edges averaged", "program": "The DFT code, and icet 4.0 for the arrangement", "known_error": "In our tests on crystals other than halides to which it gave 4 to 6 eV, HSE06 missed 14 measured band gaps by 0.4 eV on average, nearly always too narrow, and 28 edges of absorption by as much, either way."}, "notes": ["In our tests two codes' mixing energies differed by up to 1.3 meV per atom, which here would be 0.04 eV in the interaction parameter.", "The cell holds only 4 Ga atoms, so it is a rough stand-in for a random alloy, above all for the bowing.", "The distances are means over each shared site's 4 nearest atoms.", "Ga is spread evenly over 2 kinds of site, though real atoms may prefer one.", "The formation energy is relative to fcc Ca, fcc Al, α-Ga and O₂ molecules."], "values": {"band_gap_eV": 5.65, "band_gap_with_spin_orbit_eV": 5.65, "gap_type": "direct", "valence_top_at": "Γ", "conduction_bottom_at": "Γ", "bowing_at_this_x_eV": 0.41, "end_members_gaps_in_this_structure_eV": {"CaAl4O7": 5.83, "CaGa4O7": 4.48}, "mixing_energy_meV_per_atom": 1.3, "interaction_parameter_eV_per_shared_site": 0.043, "formation_energy_eV_per_atom": -3.214, "density_g_per_cm3": 3.06, "volume_Å3_per_atom": 12.52, "volume_above_vegards_law_percent": 0.0, "mean_nearest_neighbour_distances_Å": {"Al–O": 1.76, "Ga–O": 1.84}}, "structure": {"cell": {"a": 12.881, "b": 8.896, "c": 5.466, "beta": 106.31}, "sites": [["Ca", "4e", 0, 0.1951, 0.25], [{"Al": 0.9, "Ga": 0.1}, "8f", 0.1205, 0.4402, 0.7443], [{"Al": 0.9, "Ga": 0.1}, "8f", 0.1629, 0.0861, 0.8048], ["O", "4e", 0, 0.4676, 0.25], ["O", "8f", 0.1152, 0.0547, 0.0716], ["O", "8f", 0.1181, 0.2545, 0.6473], ["O", "8f", 0.1929, 0.4429, 0.0807]], "relaxed_in": "r²SCAN", "starting_structure": "one between the relaxed CaAl4O7 and CaGa4O7, both begun in the structure of CaAl4O7, which is a measured one from the Crystallography Open Database"}, "ground_state": {"method": "r²SCAN", "program": "dft", "energy_above_hull_meV_per_atom": 4}, "notes_on_the_results": {"notes": ["The structure is the supercell's average, in CaAl4O7's symmetry, and the atoms lie up to 0.09 Å from its sites. A learned potential took the relaxation's first steps, and DFT finished it."]}, "run_times": {"this_property": ["r²SCAN single point (24 atoms, 36 k-points, spin-polarised): 15 s on 4 vCPUs (AMD EPYC).", "r²SCAN single point (24 atoms, 135 k-points): 9 s on 16 vCPUs (AMD EPYC).", "r²SCAN relaxation (24 atoms, 36 k-points, 6 steps): 7 s on 16 vCPUs (AMD EPYC).", "r²SCAN single point with band energies (24 atoms, 36 k-points, bands at 78 k-points): 8 s on 16 vCPUs (AMD EPYC).", "r²SCAN single point with band energies (24 atoms, 36 k-points, bands at 5 k-points): 8 s on 4 vCPUs (AMD EPYC).", "The learned potential PET-MAD, first guess at the structure, which DFT may not use (24 atoms): 16 s on 4 vCPUs (AMD EPYC).", "r²SCAN single point, 3 runs (24 atoms): from 14 s (40 k-points) to 23 s (32 k-points, spin-polarised) on 4 vCPUs (AMD EPYC), summing to 56 s.", "r²SCAN single point, 2 runs (24 atoms): 7 s (36 k-points, spin-polarised) and 12 s (135 k-points) on 16 vCPUs (AMD EPYC).", "r²SCAN relaxation, 3 runs: from 9 s (24 atoms, 24 k-points, 6 steps) to 44 s (120 atoms, 2×2×2 k-mesh, 4 steps) on 16 vCPUs (AMD EPYC), summing to 63 s.", "r²SCAN single point with band energies, 2 runs: 14 s (24 atoms, 32 k-points, bands at 78 k-points) and 15 s (120 atoms, 1 k-point, bands at 1 k-point) on 16 vCPUs (AMD EPYC).", "r²SCAN single point with band energies, 3 runs (24 atoms): from 7 s (5 k-points, bands at 2 k-points) to 17 s (32 k-points, bands at 5 k-points) on 4 vCPUs (AMD EPYC), summing to 33 s.", "The learned potential PET-MAD, relaxations of the shaken end members, with the choice of their supercell (120 atoms): 77 s on 4 vCPUs (AMD EPYC).", "HSE06 single point with band energies, 4 runs (24 atoms, bands at 2 k-points): from 22 s (5 k-points) to 31 s (24 k-points) on 16 vCPUs (AMD EPYC), summing to 1.8 min.", "icet and the learned potential PET-MAD, search for a special quasirandom structure, and its relaxation to start DFT from (120 atoms): 69 s on 4 vCPUs (AMD EPYC).", "r²SCAN+SOC single point with band energies, 2 runs (24 atoms, 5 k-points, bands at 2 k-points): 17 to 20 s each on 4 vCPUs (AMD EPYC).", "HSE06 single point with unfolded bands (120 atoms, 1 k-point, bands at 1 k-point): 8.3 min on 16 vCPUs (AMD EPYC).", "Together these used 3.6 vCPU-hours.", "Its runs, timed or not, include those on its pure end members."]}}